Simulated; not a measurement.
{"formula": "YCuS2", "space_group": "Pnma", "property": "lattice thermal conductivity", "of": {"temperature_K": 300}, "method": {"name": "the phonons' Boltzmann equation with three-phonon, four-phonon and isotope scattering, and wave-like tunnelling between branches, on forces from r²SCAN", "program": "The DFT code, phono3py 4.13 and FourPhonon 1.3, with our own scripts for the force constants", "known_error": "In our test of r²SCAN near 300 K on 7 crystals with such strongly damped phonons, it was typically a factor of 1.4 from the measured value, and mostly too low."}, "notes": ["The conductivity is a mean over directions, for the perfect lattice as it is at 0 K, whether or not that survives to this temperature.", "The force constants were fitted to the forces in 86 randomly displaced supercells, with Born charges found by perturbation theory with r²SCAN.", "The strongest bonds set the cubic forces' share, which says little of a loosely held atom.", "The carriers' medians are weighted by the heat that each mode carries, and that of the free path needn't be the product of the other two. These medians follow whichever modes still carry the heat, so more scattering can raise them.", "Branches are counted from the lowest at each wavevector.", "The phonons' mesh has 585 wavevectors, and a listed mode's share of the heat is that of all its equivalent wavevectors together. The modes nearest Γ also stand for the longer waves that the mesh misses, so their shares, and those of the lowest frequencies, depend on the mesh. The four-phonon rates are sampled at random, so the lifetime and share of a mode that is scattered mostly that way can be far off.", "Tunnelling between branches is in the conductivity, and is left out of the shares of the heat and of the medians.", "The grains' walls are taken to scatter every phonon. The values by axis within one grain have the bulk crystal's tunnelling.", "An element's sites are numbered in the order in which the structure lists them.", "Wavevectors q are in the reciprocal axes of the conventional cell.", "The remaining notes are on the crystal's structure and ground state.", "r²SCAN puts Cu's and Ag's filled d levels too high, so such a compound's gap is typically 0.6 to 1.1 eV too narrow, and can close."], "caution": "Some of these results are doubtful; see the notes after them.", "values": {"conductivity_W_per_m_K": 1.8, "conductivity_by_axis_W_per_m_K": {"a": 1.8, "b": 2.0, "c": 1.5}, "isotopically_pure_conductivity_W_per_m_K": 1.8, "conductivity_in_100_nm_grains_W_per_m_K": 1.3, "conductivity_by_axis_within_one_100_nm_grain_W_per_m_K": {"a": 1.1, "b": 1.6, "c": 1.1}, "frequency_below_which_heat_is_carried_in_100_nm_grains_cm-1": {"50%": 49, "90%": 156}, "percent_of_heat_by_the_lowest_three_branches_in_100_nm_grains": 55, "lattice_thermal_diffusivity_mm2_per_s": 0.96, "isochoric_heat_capacity_MJ_per_m3_K": 1.85, "heat_carriers": {"median_free_path_nm": 28, "median_speed_km_per_s": 2.4, "median_lifetime_ps": 9.6, "percent_of_heat_capacity_that_carries_half_the_heat": 0.48}, "frequency_below_which_heat_is_carried_cm-1": {"50%": 40, "90%": 119}, "percent_of_heat_by_frequency_cm-1": {"0 to 20": 13, "20 to 40": 37, "40 to 60": 24, "60 to 80": 7, "80 to 100": 2, "100 to 120": 7, "120 to 140": 3, "140 to 160": 0, "160 to 180": 1, "180 to 200": 0, "over 200": 5}, "percent_of_heat_by_branch": {"1": 22, "2": 27, "3": 17, "4": 9, "5": 4, "6": 1, "7 to 48": 21}, "modes_that_carry_the_most_heat": [{"branch": 3, "at": "q = (0, 0, 1/9)", "equivalent_wavevectors": 2, "frequency_cm-1": 33, "speed_km_per_s": 5.4, "lifetime_ps": 27, "percent_of_heat": 4.1}, {"branch": 2, "at": "q = (0, 1/13, 0)", "equivalent_wavevectors": 2, "frequency_cm-1": 16, "speed_km_per_s": 2.5, "lifetime_ps": 110, "percent_of_heat": 4.0}, {"branch": 3, "at": "q = (1/5, 0, 0)", "equivalent_wavevectors": 2, "frequency_cm-1": 25, "speed_km_per_s": 4.9, "lifetime_ps": 40, "percent_of_heat": 3.9}, {"branch": 1, "at": "q = (1/5, 0, 0)", "equivalent_wavevectors": 2, "frequency_cm-1": 11, "speed_km_per_s": 2.2, "lifetime_ps": 200, "percent_of_heat": 3.9}, {"branch": 4, "at": "q = (1/5, 0, 1/9)", "equivalent_wavevectors": 4, "frequency_cm-1": 42, "speed_km_per_s": 5.1, "lifetime_ps": 17, "percent_of_heat": 3.8}, {"branch": 2, "at": "q = (1/5, 0, 1/9)", "equivalent_wavevectors": 4, "frequency_cm-1": 20, "speed_km_per_s": 2.5, "lifetime_ps": 57, "percent_of_heat": 3.0}, {"branch": 2, "at": "q = (1/5, 1/13, 0)", "equivalent_wavevectors": 4, "frequency_cm-1": 23, "speed_km_per_s": 2.8, "lifetime_ps": 38, "percent_of_heat": 2.8}, {"branch": 2, "at": "q = (1/5, 0, 0)", "equivalent_wavevectors": 2, "frequency_cm-1": 16, "speed_km_per_s": 3.1, "lifetime_ps": 54, "percent_of_heat": 2.1}], "heat_capacity_weighted_anharmonic_linewidth_percent_of_frequency": 5.8, "cubic_forces_at_classical_thermal_displacements_percent_of_harmonic": 22, "four_phonon_percent_of_heat_carrying_phonons_scattering": 21, "tunnelling_percent_of_conductivity": 12}, "structure": {"cell": {"a": 13.454, "b": 3.946, "c": 6.245}, "sites": [["Y", "4c", 0.1345, 0.25, 0.0023], ["Cu", "4c", 0.4565, 0.25, 0.1218], ["S", "4c", 0.2979, 0.25, 0.2562], ["S", "4c", 0.4612, 0.25, 0.7461]], "relaxed_in": "r²SCAN", "starting_structure": "a measured one from the Crystallography Open Database"}, "ground_state": {"method": "r²SCAN", "program": "dft", "energy_above_hull_meV_per_atom": 0, "magnetic_order": "none"}, "notes_on_the_results": {"notes": ["The conductivity would be 34% higher without four-phonon scattering, and unchanged in the relaxation-time approximation.", "Our own correction for the longest sound waves, which phono3py's mesh samples poorly, gives 13% of the conductivity.", "Tunnelling isn't calculated again for the mean values without four-phonon scattering, with one isotope of each element and in grains, but is held at 0.22 W/(m K).", "By the fitted force constants, the lowest optical mode at Γ is 38 cm⁻¹, moving the atoms mostly along b, with 46% of its kinetic energy on Cu, 32% on Y and 22% on S (12% on S2); and the lowest mode of the waves that double the cell, at q = (1/2, 0, 0), is 26 cm⁻¹, moving the atoms mostly along b, with 38% of its kinetic energy on Y, 35% on Cu and 26% on S (14% on S2 and 13% on S1). Under 40 cm⁻¹ the fit can be off by tens of cm⁻¹, and can hide a weak instability.", "At 300 K its phonons are strongly damped. Heat then also shifts their frequencies, which is left out, and can change the value by a third or more.", "A separate calculation of its harmonic spectrum, by frozen waves, found no imaginary mode at its own wavevectors."]}, "run_times": {"this_property": ["Drawing of randomly displaced supercells: 1 s on 4 vCPUs (AMD EPYC).", "r²SCAN single point, 90 runs: from 12 s (48 atoms, 10 k-points) to 62 s (80 atoms, 16 k-points) on 16 vCPUs (AMD EPYC), summing to 37 min.", "r²SCAN DFPT permittivity and Born charges with their ground state (16 atoms, 48 k-points, further k-points of its own for the field's response): 52 s on 16 vCPUs (AMD EPYC).", "phono3py and FourPhonon, phonon Boltzmann transport with three-phonon scattering and randomly sampled four-phonon processes, after a fit of force constants to given forces (16 atoms, 585 three-phonon q-points): 3.3 min on 16 vCPUs (AMD EPYC).", "Together these used 11 vCPU-hours."]}}